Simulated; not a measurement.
{"series": "Cl–Cl pairs in conductors", "what_changes": "the host", "about": "These values are gathered from the members' own records, and the series may have further members that aren't given here. A pair of members is compared in the methods that have both. The methods disagree on it if two put it in opposite orders, each by more than any stated margin, and it's otherwise too close to tell if one is within that margin. Signs are counted likewise. A percentage is null where the mean size is within the margin. Agreement between methods doesn't show that they're right.", "quantities": [{"quantity": "the greatest binding energy among the forms calculated, positive where the two attract, in eV", "methods_and_checks": ["Plane-wave PAW DFT in VASP 6.6.1, at 0 K and with no zero-point energy, in one periodic supercell of the ideal crystal. The learned potential PET-MAD proposed starts, and r²SCAN relaxed them. PBEsol and RPBE are single points on those structures, scaled to each one's own volume, and might themselves prefer others. All three share r²SCAN's corrections for a denser k-mesh and for elastic images. Against five measured pairs of substitutional metals in Cu and Ag, r²SCAN's mean error is 0.03 eV (29%), and it missed our mark on their differences, so close members may be out of order. It binds six measured pairs with interstitial guests in Nb and Ta 8 to 80% too weakly, which met our mark for two interstitials, and missed it for an interstitial with a substitutional guest. Compounds haven't been checked. In three tests in Al and Cu, a larger cell moved r²SCAN's values by 0.001 to 0.08 eV (2 to 60%)."], "members": [{"member": "Cu, with Cl (in place of Cu)", "note": "r²SCAN's are 2.91 Å apart. Its own record lists doubts.", "r²SCAN": 0.647, "PBEsol": 0.556, "RPBE": 0.55}, {"member": "Mo, with Cl (in place of Mo)", "note": "r²SCAN's are 2.78 Å apart. Its own record lists doubts.", "r²SCAN": 1.095, "PBEsol": 0.778, "RPBE": 0.876}, {"member": "Ru, with Cl (off-centre in a vacancy of Ru)", "note": "r²SCAN's are 2.81 Å apart. Its own record lists doubts.", "r²SCAN": 1.209, "PBEsol": 1.091, "RPBE": 1.067}], "agreement": {"margin": 0.02, "all methods": {"on_each_member's_sign": {"agree": 3, "disagree": 0}, "on_each_pair's_order": {"agree": 3, "disagree": 0}}, "PBEsol against r²SCAN": {"on_each_member's_sign": {"agree": 3, "disagree": 0}, "on_each_pair's_order": {"agree": 3, "disagree": 0}, "mean_difference": -0.175, "mean_absolute_difference_as_percent_of_the_mean_size": 17.8, "mean_absolute_difference_in_changes_between_members_as_percent_of_their_mean_size": 40.2}, "RPBE against r²SCAN": {"on_each_member's_sign": {"agree": 3, "disagree": 0}, "on_each_pair's_order": {"agree": 3, "disagree": 0}, "mean_difference": -0.153, "mean_absolute_difference_as_percent_of_the_mean_size": 15.5, "mean_absolute_difference_in_changes_between_members_as_percent_of_their_mean_size": 21.7}}}, {"quantity": "the binding energy of the closest form calculated (r²SCAN's lowest of any within 0.15 Å of the least distance), positive where the two attract, in eV", "methods_and_checks": ["Plane-wave PAW DFT in VASP 6.6.1, at 0 K and with no zero-point energy, in one periodic supercell of the ideal crystal. The learned potential PET-MAD proposed starts, and r²SCAN relaxed them. PBEsol and RPBE are single points on those structures, scaled to each one's own volume, and might themselves prefer others. All three share r²SCAN's corrections for a denser k-mesh and for elastic images. Against five measured pairs of substitutional metals in Cu and Ag, r²SCAN's mean error is 0.03 eV (29%), and it missed our mark on their differences, so close members may be out of order. It binds six measured pairs with interstitial guests in Nb and Ta 8 to 80% too weakly, which met our mark for two interstitials, and missed it for an interstitial with a substitutional guest. Compounds haven't been checked. In three tests in Al and Cu, a larger cell moved r²SCAN's values by 0.001 to 0.08 eV (2 to 60%)."], "members": [{"member": "Cu, with Cl (in place of Cu)", "note": "r²SCAN's are 2.91 Å apart. Its own record lists doubts.", "r²SCAN": 0.647, "PBEsol": 0.556, "RPBE": 0.55}, {"member": "Mo, with Cl (in place of Mo)", "note": "r²SCAN's are 2.59 Å apart. Its own record lists doubts.", "r²SCAN": 1.086, "PBEsol": 0.748, "RPBE": 0.876}, {"member": "Ru, with Cl (off-centre in a vacancy of Ru)", "note": "r²SCAN's are 2.81 Å apart. Its own record lists doubts.", "r²SCAN": 1.209, "PBEsol": 1.091, "RPBE": 1.067}], "agreement": {"margin": 0.02, "all methods": {"on_each_member's_sign": {"agree": 3, "disagree": 0}, "on_each_pair's_order": {"agree": 3, "disagree": 0}}, "PBEsol against r²SCAN": {"on_each_member's_sign": {"agree": 3, "disagree": 0}, "on_each_pair's_order": {"agree": 3, "disagree": 0}, "mean_difference": -0.182, "mean_absolute_difference_as_percent_of_the_mean_size": 18.6, "mean_absolute_difference_in_changes_between_members_as_percent_of_their_mean_size": 44.0}, "RPBE against r²SCAN": {"on_each_member's_sign": {"agree": 3, "disagree": 0}, "on_each_pair's_order": {"agree": 3, "disagree": 0}, "mean_difference": -0.15, "mean_absolute_difference_as_percent_of_the_mean_size": 15.3, "mean_absolute_difference_in_changes_between_members_as_percent_of_their_mean_size": 20.1}}}]}